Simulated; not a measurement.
{"formula": "Sr6AlSb2", "space_group": "P-62m", "property": "magnetic moments under pressure", "method": {"name": "r²SCAN+rVV10, from cells of slightly less and more volume with the shape and atoms relaxed, at 0 K", "program": "dft", "known_error": "In our tests of r²SCAN on three strongly magnetic metals, the net moment's fall with pressure was within 12% of the measured one in two of them, but three times too small in YFe₂, and in 29 crystals whose d ln m/d ln V was 1 or more, another meta-GGA found no magnetic order in half, and typically differed by a factor of two in the rest."}, "notes": ["The values leave out spin–orbit coupling."], "caution": "The crystal's structure or ground state is in some doubt; see the notes after the results.", "structure": {"cell": {"a": 8.71, "c": 5.119}, "sites": [["Sr", "3f", 0.4125, 0, 0], ["Sr", "3g", 0.7463, 0, 0.5], ["Al", "1a", 0, 0, 0], ["Sb", "2d", "1/3", "2/3", 0.5]], "relaxed_in": "r²SCAN+rVV10", "starting_structure": "a calculated one from the Alexandria database"}, "values": {"log_moment_slope_with_log_volume": 0.26, "hydrostatic_bulk_modulus_GPa": 29.1}, "ground_state": {"method": "r²SCAN+rVV10", "program": "dft", "energy_above_hull_meV_per_atom": 42, "magnetic_order": "ferromagnetic", "kind_of_order_is_decided_in_this_method": false}, "notes_on_the_results": {"notes": ["With 2% less and more volume (steps of 0.02 in ln V), and the shape and atoms relaxed, in the same magnetic order, the pressure changes by +0.60 and −0.56 GPa, which is a bulk modulus of 29.1 GPa. Each 1% of volume changes a by 0.30% and c by 0.39%.", "The integral of the spin density's size, which is 0.18 μB per atom, changes by −0.58% when squeezed and by +0.46% when stretched, so d ln m/d ln V is 0.26. The net moment changes by −0.003 and +0.003 μB per formula unit.", "The remaining notes are on the crystal's structure and ground state.", "The magnetic order is undecided, since a rougher run with opposed spins, which are slight within the atomic spheres, ended near or below parallel spins and wasn't followed up. DFT often gives a metal weak moments that the real one lacks, so this one's may not be real."]}, "run_times": {"this_property": ["r²SCAN+rVV10 relaxation in a fixed cell, 5 runs (9 atoms, 360 k-points, spin-polarised): from 23 s (1 step) to 49 s (3 steps) on 16 vCPUs (AMD EPYC), summing to 2.8 min."]}}